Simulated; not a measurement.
{"formula": "V2CrFe", "space_group": "P4/mmm", "property": "magnetocrystalline anisotropy and orbital moments", "method": {"name": "r²SCAN with spin–orbit coupling, in the projected form, by second variation, summed by tetrahedra, without the spins' canting", "program": "dft", "known_error": "On 20 ferromagnetic metals in our tests, given their measured structures and orders, it had the measured easy direction for 16 and the anisotropy constant within a factor of two for 10, but another order can reverse its sign. r²SCAN has no unique form for spins that can tilt. On 60 random magnets with small cells, in the DFT code but with smearing, older PAW data and coarser k-meshes, the spin–orbit part in its multicollinear form, which we trust less, differed from the projected form's by a median of 21%, and had the other sign for 6."}, "notes": ["In the calculated order, spins are opposed in all of the Cr–V pairs at 2.54 Å and in all of the Fe–V pairs at 2.54 Å. The real crystal's pattern can be another.", "The anisotropy is for 0 K, and includes the dipolar energy. We haven't tested the orbital moments against measurements.", "The remaining notes are on the crystal's structure and ground state.", "r²SCAN can give a metal moments that are too large, or that the real one lacks, and can choose the wrong order."], "structure": {"cell": {"a": 4.136, "c": 2.962}, "sites": [["V", "2e", 0, 0.5, 0.5], ["Cr", "1a", 0, 0, 0], ["Fe", "1c", 0.5, 0.5, 0]], "relaxed_in": "r²SCAN", "starting_structure": "a calculated one from the Open Quantum Materials Database"}, "values": {"anisotropy_constant_MJ_per_m3": -0.14, "anisotropy_energy_meV_per_magnetic_atom": -0.011, "easy_plane_at_right_angles_to": "c", "direction_is_clear_of_the_k_point_error": true, "spin_magnetisation_T": 0.12, "orbital_moments_μB": {"spins along c": {"V": -0.024, "Cr": -0.005, "Fe": 0.039}, "spins along a": {"V": -0.023, "Cr": -0.005, "Fe": 0.04}}}, "ground_state": {"method": "r²SCAN", "program": "dft", "energy_above_hull_meV_per_atom": 0, "magnetic_order": "ferrimagnetic"}, "notes_on_the_results": {"notes": ["Spin–orbit coupling is added to the collinear state by second variation. In r²SCAN the spin moments within atomic spheres are V −1.44, Cr 1.76, Fe 2.22 μB. The magnetic atoms are taken to be those of V, Cr and Fe.", "The spins lie in the plane at right angles to c. Along c they cost 0.0111 meV per magnetic atom more, so K = −0.141 MJ/m³, to within about 0.013 from the k-points and how they are summed.", "In meV per magnetic atom, the energy along a less that along c is made of −0.0081 from spin–orbit coupling in second variation with smearing, −0.0021 from removing the smearing and −0.0009 from the dipolar fields between the atoms (without a sample's shape). Half the change in each element's spin–orbit energy is V −0.0066, Cr +0.0032, Fe −0.0049. That splits what two elements cause together equally between them, and would add up to the first part if second order were exact.", "Orbital moments are means over a site's atoms, projected on orthogonalised (Löwdin) atomic orbitals, in second variation, and positive where parallel to the atom's spin.", "The anisotropy field 2|K|/M would be 2.93 T, but no field, magnetic hardness or energy product is given as a value where μ₀M is under 0.2 T.", "The dipolar part is summed over the spin density of the run without spin–orbit coupling. It leaves out each atom's field on itself, taking an atom to be all the points that lie nearest to it. With touching spheres as the atoms, it would be −0.0008 meV per magnetic atom, in place of −0.0009.", "In its projected form, r²SCAN sees the spin density only along the direction that is being tested, so a tilt of the spins away from that direction has no exchange field. Symmetry lets the spins cant when they lie along some of these directions. The projected form leaves out the energy of that canting, which can exceed the whole anisotropy, and reverse its sign.", "The finest k-mesh has 8,424 points. The directions' energies are summed on it by tetrahedra, which have no smearing but converge more slowly with the k-mesh. The density, the spin and orbital moments and the elements' shares have a Gaussian smearing of 0.1 eV. The PAW data and the cutoff, of 561 eV, are the defaults of the DFT code."]}, "run_times": {"this_property": ["r²SCAN single point (4 atoms, 1,053 k-points, spin-polarised): 11 s on 4 vCPUs (Intel Xeon).", "NumPy and SciPy, dipolar sum over the spin density: 1 s on 4 vCPUs (Intel Xeon).", "r²SCAN single point with force-theorem magnetic anisotropy, continued from the converged state (4 atoms, 1,053 k-points, 8,424-point k-mesh for the non-self-consistent bands, spin-polarised): 1.7 min on 4 vCPUs (Intel Xeon).", "Together these used 7.5 vCPU-minutes."]}}